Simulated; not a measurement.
{"formula": "BaSi2O5", "space_group": "Pnma", "property": "point defect", "of": {"defect": "interstitial O"}, "method": {"name": "DD-RSH-CAM supercell at one k-point, with the atoms held where r²SCAN left them after a search in PBEsol, and corrected for its size", "program": "VASP 6.6.1, with our DFT code for the band gap and the permittivities, and pydefect 0.10.1 for the correction", "known_error": "This sort of defect wasn't checked systematically, but donors' levels deeper than 0.1 eV were 0.4 eV from measured ones on average, and anion vacancies' 0.2 eV."}, "notes": ["Charges from +2 to −2 were calculated, in a supercell of 128 atoms whose images lie 12.0 Å apart. There, at one mean-value k-point, away from Γ, VASP relaxed 17 defect structures with PBEsol, and then, with r²SCAN, the best at each charge that the defect held. A relaxation stops, often at its first step in the second functional, once it is predicted to gain under 4 meV more in the first or 8 meV in the second, and that gain is counted. One that runs out of steps may have up to 50 meV left. The size correction (after Kumagai and Oba) uses a static permittivity of 6.4 to 8.4 by axis.", "Each charge's spin was chosen in PBEsol, at a k-point that splits degenerate levels, so a higher one may be the true one. Only its likeliest places were calculated, so a lower one may have been missed. Only the nearest neighbours are listed, so longer bonds may be left out.", "The remaining notes are on the crystal's structure and ground state.", "The gap in r²SCAN is typically 20 to 30% too narrow, by our tests."], "caution": "Some of these results are doubtful; see the notes after them.", "structure": {"cell": {"a": 13.56, "b": 7.699, "c": 4.632}, "sites": [["Ba", "4c", 0.0437, 0.25, 0.2155], ["Si", "8d", 0.1834, 0.5481, 0.6378], ["O", "4c", 0.3383, 0.25, 0.0446], ["O", "8d", 0.0865, 0.0374, 0.7618], ["O", "8d", 0.219, 0.0541, 0.3458]], "relaxed_in": "r²SCAN", "starting_structure": "a measured one from the Crystallography Open Database"}, "values": {"host_band_gap_eV": 9.14, "stable_charges": [2, 1, 0, -1, -2], "transition_levels": [{"charges": "+2/+1", "above_valence_band_eV": 1.94, "below_conduction_band_eV": 7.2}, {"charges": "+1/0", "above_valence_band_eV": 3.09, "below_conduction_band_eV": 6.05}, {"charges": "0/-1", "above_valence_band_eV": 4.93, "below_conduction_band_eV": 4.21}, {"charges": "-1/-2", "above_valence_band_eV": 5.34, "below_conduction_band_eV": 3.81}]}, "ground_state": {"method": "r²SCAN", "program": "our DFT code", "energy_above_hull_meV_per_atom": 0, "magnetic_order": "none"}, "notes_on_the_results": {"notes": ["VASP then ran DD-RSH-CAM on five of the defect's structures and on the perfect cell, with the atoms held. Those are the states that were stable in r²SCAN or might become so, and the hybrid hasn't tested any other charge. The valence-band top is the perfect cell's highest level, moved by r²SCAN's step from its k-point to the true top, and the gap of 9.1 eV is DD-RSH-CAM's by our DFT code. DD-RSH-CAM's share of exact exchange falls from 100% at short range to 38% at long range, which is the inverse of the crystal's electronic permittivity, and is half way between at 0.3 Å.", "As the Fermi level rises through the gap, the defect's charge goes from +2 to +1, then 0, then −1, then −2. (+2/+1) lies 1.94 eV above the valence-band top and 7.20 eV below the conduction-band bottom. (+1/0) lies 3.09 eV above the valence-band top and 6.05 eV below the conduction-band bottom. (0/−1) lies 4.93 eV above the valence-band top and 4.21 eV below the conduction-band bottom. (−1/−2) lies 5.34 eV above the valence-band top and 3.81 eV below the conduction-band bottom.", "Counting from the valence-band top, the study from r²SCAN's energies, in HSE06's gap of 6.6 eV, has (+2/+1) at 0.20 eV; (+1/0) at 1.28 eV; (0/−1) at 3.05 eV; (−1/−2) at 3.36 eV. That puts (+2/+1) 6.41 eV, (+1/0) 5.32 eV, (0/−1) 3.55 eV and (−1/−2) 3.25 eV below HSE06's conduction-band bottom.", "At a charge of −2, it has 2 Si at 1.76 Å and 1 Ba at 2.57 Å, and one O atom has moved 0.7 Å away from it. At a charge of −1, with one unpaired electron and 70% of the atoms' spin on one O, it has 1 Si at 1.74 Å and 1 O at 2.10 Å. At a charge of 0, it has 1 O at 1.54 Å and 1 Si at 1.84 Å, and one O atom has moved 0.8 Å away from it. At a charge of +1, with one unpaired electron and 77% of the atoms' spin on one O, it has 1 O at 1.37 Å. At a charge of +2, it has 2 O at 1.46 Å.", "At a charge of +1, DD-RSH-CAM leaves a force of 2.4 eV/Å, net of any in the perfect cell, on an atom, so that state might gain up to some tenths of an eV by relaxing.", "In the study in r²SCAN, the last hole at a charge of +2 is bound hardly more deeply, if at all, than one that traps itself in the perfect crystal, which gains 1.07 eV with its self-interaction avoided. So it may belong or pass to the host, and that charge may not be stable. In our tests on nine oxides of Zn, Cd or main-group metals, DD-RSH-CAM's gap was always wider than the measured one, by 0.7 eV on average. So this gap may be too wide, and levels may lie nearer one edge or both than is given."]}, "run_times": {"this_property": ["Our DFT code, r²SCAN DFPT permittivity and Born charges with their ground state (32 atoms, 24 k-points, further k-points of its own for the field's response): 22 s on 16 vCPUs (AMD EPYC).", "Our DFT code, RPA@r²SCAN dielectric matrix at one q-point with its ground state (32 atoms, 2 k-points, 2,018 empty bands, 150 eV screening cutoff): 91 s on 16 vCPUs (AMD EPYC).", "Our DFT code, DD-RSH-CAM single point (32 atoms, 18 k-points): 2.4 min on 16 vCPUs (AMD EPYC).", "Our DFT code, DD-RSH-CAM's screened stand-in single point with band energies (32 atoms, 18 k-points, bands at 1 k-point): 3.1 min on 16 vCPUs (AMD EPYC).", "Our DFT code, r²SCAN single point (32 atoms, 24 k-points): 16 s on 4 vCPUs (AMD EPYC).", "Our DFT code, HSE06 single point with band energies (32 atoms, 18 k-points, bands at 1 k-point): 2.4 min on 16 vCPUs (AMD EPYC).", "Our DFT code, r²SCAN single point with band energies (32 atoms, 48 k-points, bands at 4 k-points): 11 s on 16 vCPUs (AMD EPYC).", "Our DFT code, r²SCAN DFPT Γ-point phonons, permittivity and Born charges with their ground state (32 atoms, 24 k-points, further k-points of its own for the field's response): 73 s on 16 vCPUs (AMD EPYC).", "pydefect, finite-size charge corrections, 20 runs: 2 to 5 s each on 4 vCPUs, summing to 60 s.", "Its runs, timed or not, include those on the perfect crystal, and the semilocal search for the defect's structures."]}}